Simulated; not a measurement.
{"material": "amorphous SiO₂/largely crystalline HfO₂ with an oxide layer of 50% Ac and 50% Ge", "family": "dipole layers between amorphous silica and largely crystalline hafnia", "design": {"dopant": "Ge", "codopant": "Ac", "share": 50}, "added_cations_1e14_per_cm2": {"Ac": 3.63, "Ge": 3.63}, "method": "Learned potentials made this structure. NEP89 quenched the two films, and PET-MAD relaxed them, and then, with every mass set to 25 u, melted the middle of the stack at 5000 K, held it at 3200 K for 4.5 ps, cooled it to 1400 K in 9 ps and then to 100 K, and relaxed it. r²SCAN at 500 eV (PAW, Γ point, dipole correction) then relaxed it for up to 12 steps, towards 0.12 eV/Å. Atoms tagged 0 stayed where the potentials put them, and those tagged 2 moved as one body. The undoped stacks' and crystalline oxides' values were calculated beforehand in the DFT code, with the same PAW files. A threshold shift is the vacuum step of a blank, which is the same stack with a layer of HfO₂, less this stack's.", "check_against_measurements": "This method missed its check: for six elements, differences between mean shifts were 0.32 V off, where 0.25 was allowed and predicting no change gives 0.44. That supports a large change's direction, and not its size. The other quantities are unchecked. No measured shift was compared for Ac. No measured shift was compared for Ge.", "limits": "There is no silicon channel, gate metal or fixed charge, and the layer was put at the interface by hand. The potentials have no explicit long-range electrostatics. PET-MAD's energies favour large dipoles more than r²SCAN's do, so it probably exaggerates differences between layers. The slab's free faces can set its gap. The melt's height is fixed by an assumed volume for each oxide, which the added thickness mostly repeats.", "note": "This is one small glass. Its step scatters from glass to glass by 0.6 to 1.2 V, depending on the layer, so only the mean of many is a prediction. A state's shares are as the DFT code divides it among the atoms, and another division would give other shares.", "zero_of_the_shifts": "The blank only adds HfO₂ to HfO₂, which should shift nothing, yet its vacuum step lies 0.26 ± 0.05 V from that of the stack with no layer, for an unknown cause. So the zero of these shifts is unsure by about that much, and those from the blank were mostly more negative than the measured ones.", "threshold_shift_of_all_cells_V": {"mean": -0.442, "standard_error": 0.082, "cells": 124, "mean_from_the_stack_with_no_layer": -0.177}, "r2SCAN": {"vacuum_step_hafnia_less_silica_eV": 1.218, "slab_gap_eV": 0.426, "highest_filled_state_shares": {"O": 0.95, "Si": 0.0, "Hf": 0.05, "Ac": 0.0, "Ge": 0.0}, "lowest_empty_state_shares": {"O": 0.53, "Si": 0.05, "Hf": 0.0, "Ac": 0.0, "Ge": 0.42}, "threshold_shift_V": -2.789, "largest_force_left_eV_per_angstrom": 1.284, "dopants": {"Ac": {"effective_coordination_number": 6.28, "oxygen_bond_angstrom": 2.584, "share_of_its_oxygens_on_Si": 0.38, "share_of_its_oxygens_on_Hf": 0.57}, "Ge": {"effective_coordination_number": 3.76, "oxygen_bond_angstrom": 1.759, "share_of_its_oxygens_on_Si": 0.4, "share_of_its_oxygens_on_Hf": 0.47}}, "Si_O_Si_bridges": 41, "oxygens_on_one_Si": 14, "O_O_bonds": 0}, "structure_from_the_learned_potentials": {"cell_angstrom": [10.5, 10.5, 30.0], "elements": "O Si Si O O Si Si O O Si O O O O O O Si Si O O O O O Si O O O O O Si O O Si Si Si O O O O O Si O Si O O Si O Si O O O O O O Si Si Si O Si O Si O O O O O Si Si Si O O O O O O O Hf O O Hf Hf O Hf O Hf O O Hf O O O Hf O O Hf O Hf O O Hf O O O O Hf O O O Hf Hf O O O Hf O Hf O Hf O O O Hf O Hf O Hf O O O Hf O O Hf O O Hf O Hf O O O Hf O O O O Ac O O Ac O O O O O Ac Ge O Ac O Ge O O Ge Ge O", "tags": "0111011010010010000011001111000001011000110100110100011000110100110110001221211212112121121222211112112222122112222121112112211212111221221121221111111111111111111111", "positions_angstrom": [[3.617, 1.126, 7.629], [9.884, 2.744, 12.902], [7.256, 1.946, 11.31], [7.925, 0.829, 10.331], [2.63, 7.328, 5.802], [6.916, 5.856, 12.129], [1.21, 1.368, 10.946], [6.095, 4.151, 6.039], [4.945, 0.617, 15.933], [1.507, 3.139, 6.425], [9.418, 0.23, 6.256], [1.968, 8.274, 10.215], [2.141, 4.634, 6.186], [0.182, 6.115, 6.248], [6.362, 1.112, 12.352], [10.441, 2.784, 6.093], [6.279, 2.517, 6.23], [1.749, 6.162, 6.578], [7.219, 9.412, 7.108], [8.988, 1.961, 8.179], [1.051, 10.351, 11.539], [8.576, 2.708, 11.924], [2.459, 2.173, 5.528], [8.832, 9.543, 7.209], [6.284, 2.88, 10.367], [4.595, 8.557, 11.451], [9.935, 8.151, 10.853], [4.714, 2.689, 14.149], [9.32, 8.074, 6.812], [2.61, 7.685, 8.898], [4.846, 8.746, 6.569], [6.202, 2.205, 7.828], [6.778, 5.261, 7.03], [8.386, 7.319, 14.464], [9.443, 6.507, 7.184], [0.024, 1.465, 9.917], [2.508, 1.303, 15.15], [1.699, 2.822, 8.02], [9.465, 6.393, 8.816], [7.808, 2.2, 5.778], [5.643, 4.062, 14.187], [5.742, 6.343, 11.114], [3.26, 8.761, 6.346], [6.455, 4.407, 12.744], [5.09, 1.649, 5.513], [9.194, 1.832, 6.554], [2.595, 1.718, 10.147], [0.909, 8.72, 11.32], [9.324, 9.931, 8.707], [8.231, 6.002, 11.173], [3.969, 6.852, 9.212], [2.619, 8.9, 7.823], [6.53, 4.688, 8.53], [1.297, 8.243, 12.782], [4.11, 1.229, 14.696], [3.077, 2.262, 8.656], [6.088, 8.315, 7.475], [6.265, 6.781, 6.985], [9.576, 6.575, 10.46], [0.812, 2.361, 12.166], [3.602, 1.123, 5.998], [4.097, 0.102, 13.461], [8.343, 5.433, 6.685], [1.749, 6.509, 8.186], [10.16, 0.608, 16.652], [7.184, 6.816, 13.441], [5.746, 3.326, 8.906], [9.166, 0.895, 9.343], [5.086, 7.568, 10.262], [5.972, 8.356, 9.108], [3.092, 10.142, 5.495], [4.138, 3.494, 8.756], [0.531, 5.789, 16.87], [0.307, 7.882, 22.481], [0.356, 9.633, 24.436], [0.967, 1.174, 18.941], [1.722, 9.631, 22.961], [2.042, 5.751, 13.591], [8.251, 5.114, 18.126], [6.971, 2.624, 22.98], [2.298, 7.842, 20.083], [5.559, 0.879, 22.491], [9.446, 6.792, 17.859], [2.09, 9.727, 20.772], [9.562, 4.375, 24.072], [4.199, 6.874, 20.36], [8.414, 9.629, 24.501], [7.503, 4.217, 19.819], [5.701, 8.016, 18.4], [8.082, 4.374, 22.693], [6.934, 2.532, 20.855], [6.971, 6.125, 22.979], [3.157, 9.629, 24.496], [8.416, 6.129, 24.501], [1.722, 2.63, 22.958], [6.856, 9.53, 20.837], [6.114, 7.729, 20.267], [0.707, 7.428, 18.918], [6.514, 2.6, 18.372], [6.974, 9.626, 22.975], [8.855, 0.537, 19.53], [3.894, 3.648, 16.964], [5.601, 2.625, 24.452], [5.555, 4.374, 22.493], [1.72, 6.131, 22.961], [2.837, 7.882, 22.677], [7.132, 6.052, 20.752], [8.085, 7.876, 22.688], [9.561, 7.877, 24.071], [3.54, 4.894, 20.462], [4.786, 0.138, 19.529], [5.556, 7.87, 22.492], [8.415, 2.624, 24.505], [9.563, 0.878, 24.07], [5.601, 6.123, 24.452], [4.805, 9.716, 17.391], [0.305, 4.38, 22.48], [6.658, 0.782, 19.81], [10.041, 4.271, 13.515], [4.804, 8.293, 15.938], [0.358, 2.63, 24.437], [1.503, 1.401, 16.886], [1.69, 2.433, 20.901], [4.304, 4.378, 24.073], [5.6, 9.627, 24.442], [10.289, 1.784, 20.429], [8.398, 8.168, 18.788], [2.839, 0.879, 22.675], [6.895, 10.373, 17.854], [4.304, 7.878, 24.073], [3.969, 2.77, 19.792], [5.364, 4.823, 19.113], [8.833, 9.903, 17.863], [2.835, 4.383, 22.677], [0.357, 6.129, 24.438], [2.874, 0.952, 19.865], [0.31, 0.884, 22.479], [4.305, 0.877, 24.072], [10.123, 8.468, 16.812], [3.1, 0.635, 17.838], [8.088, 0.877, 22.685], [1.674, 7.696, 16.978], [3.158, 2.63, 24.488], [3.158, 6.132, 24.493], [6.806, 3.94, 15.342], [9.832, 6.838, 13.871], [3.562, 7.642, 13.812], [9.662, 1.868, 14.228], [2.991, 6.166, 16.494], [9.072, 3.874, 15.9], [9.33, 3.388, 19.958], [1.932, 6.041, 20.951], [3.019, 8.49, 18.266], [4.842, 5.439, 14.51], [8.434, 8.905, 14.586], [0.047, 9.876, 14.391], [4.778, 0.286, 11.752], [0.274, 5.754, 11.222], [5.622, 6.191, 16.717], [1.961, 8.8, 15.404], [0.463, 5.776, 13.002], [2.466, 4.865, 18.855], [8.223, 6.554, 15.932], [2.194, 4.711, 17.141], [4.887, 3.256, 18.342], [1.129, 3.343, 16.752]]}, "structure_after_r2SCAN": {"cell_angstrom": [10.5, 10.5, 30.0], "elements": "O Si Si O O Si Si O O Si O O O O O O Si Si O O O O O Si O O O O O Si O O Si Si Si O O O O O Si O Si O O Si O Si O O O O O O Si Si Si O Si O Si O O O O O Si Si Si O O O O O O O Hf O O Hf Hf O Hf O Hf O O Hf O O O Hf O O Hf O Hf O O Hf O O O O Hf O O O Hf Hf O O O Hf O Hf O Hf O O O Hf O Hf O Hf O O O Hf O O Hf O O Hf O Hf O O O Hf O O O O Ac O O Ac O O O O O Ac Ge O Ac O Ge O O Ge Ge O", "tags": "0111011010010010000011001111000001011000110100110100011000110100110110001221211212112121121222211112112222122112222121112112211212111221221121221111111111111111111111", "positions_angstrom": [[3.617, 1.126, 7.629], [9.838, 2.69, 12.891], [7.273, 1.896, 11.207], [7.952, 0.785, 10.266], [2.63, 7.328, 5.802], [6.86, 5.899, 12.132], [1.237, 1.356, 10.954], [6.095, 4.151, 6.039], [5.004, 0.518, 15.679], [1.507, 3.139, 6.425], [9.418, 0.23, 6.256], [2.07, 8.303, 10.239], [2.141, 4.634, 6.186], [0.182, 6.115, 6.248], [6.375, 0.88, 12.171], [10.441, 2.784, 6.093], [6.279, 2.517, 6.23], [1.749, 6.162, 6.578], [7.219, 9.412, 7.108], [8.988, 1.961, 8.179], [1.064, 10.342, 11.539], [8.508, 2.642, 11.895], [2.459, 2.173, 5.528], [8.832, 9.543, 7.209], [6.22, 2.79, 10.357], [4.704, 8.911, 11.239], [9.986, 8.153, 10.78], [4.763, 2.595, 13.893], [9.32, 8.074, 6.812], [2.61, 7.685, 8.898], [4.846, 8.746, 6.569], [6.202, 2.205, 7.828], [6.778, 5.261, 7.03], [8.301, 7.251, 14.507], [9.443, 6.507, 7.184], [0.113, 1.415, 9.844], [2.513, 1.334, 14.985], [1.699, 2.822, 8.02], [9.465, 6.393, 8.816], [7.808, 2.2, 5.778], [5.676, 3.975, 14.042], [5.574, 6.531, 11.283], [3.26, 8.761, 6.346], [6.445, 4.392, 12.571], [5.09, 1.649, 5.513], [9.194, 1.832, 6.554], [2.667, 1.653, 10.156], [0.942, 8.706, 11.318], [9.324, 9.931, 8.707], [8.065, 6.17, 11.059], [3.969, 6.852, 9.212], [2.619, 8.9, 7.823], [6.53, 4.688, 8.53], [1.332, 8.155, 12.733], [4.085, 1.285, 14.634], [3.077, 2.262, 8.656], [6.088, 8.315, 7.475], [6.265, 6.781, 6.985], [9.523, 6.59, 10.452], [0.761, 2.425, 12.072], [3.602, 1.123, 5.998], [3.909, 0.114, 13.286], [8.343, 5.433, 6.685], [1.749, 6.509, 8.186], [10.098, 0.518, 16.526], [7.106, 6.806, 13.445], [5.746, 3.326, 8.906], [9.228, 0.891, 9.319], [5.087, 7.6, 10.208], [5.972, 8.356, 9.108], [3.092, 10.142, 5.495], [4.138, 3.494, 8.756], [0.543, 5.609, 16.811], [0.388, 7.741, 22.26], [0.437, 9.492, 24.215], [1.013, 0.941, 18.765], [1.803, 9.49, 22.74], [1.845, 5.512, 13.56], [8.27, 4.947, 18.013], [7.052, 2.484, 22.759], [2.378, 7.677, 19.958], [5.64, 0.739, 22.27], [9.453, 6.622, 17.77], [2.168, 9.583, 20.582], [9.643, 4.235, 23.851], [4.296, 6.709, 20.176], [8.496, 9.488, 24.28], [7.558, 4.091, 19.727], [5.701, 7.92, 18.232], [8.163, 4.234, 22.472], [6.966, 2.39, 20.65], [7.052, 5.985, 22.758], [3.238, 9.489, 24.275], [8.497, 5.988, 24.28], [1.802, 2.49, 22.738], [6.93, 9.412, 20.633], [6.218, 7.613, 20.076], [0.716, 7.314, 18.818], [6.624, 2.446, 18.121], [7.055, 9.486, 22.754], [8.878, 0.379, 19.313], [4.045, 3.594, 16.725], [5.682, 2.484, 24.231], [5.636, 4.233, 22.272], [1.802, 5.991, 22.74], [2.918, 7.741, 22.456], [7.227, 5.933, 20.566], [8.166, 7.736, 22.467], [9.642, 7.737, 23.85], [3.639, 4.748, 20.271], [4.83, -0.004, 19.339], [5.637, 7.73, 22.272], [8.496, 2.484, 24.284], [9.644, 0.737, 23.849], [5.682, 5.982, 24.231], [4.828, 9.566, 17.22], [0.386, 4.239, 22.259], [6.694, 0.648, 19.629], [9.835, 4.192, 13.546], [4.803, 8.175, 15.773], [0.439, 2.49, 24.216], [1.514, 1.203, 16.768], [1.747, 2.277, 20.666], [4.385, 4.238, 23.852], [5.681, 9.486, 24.221], [10.337, 1.593, 20.248], [8.345, 7.986, 18.669], [2.92, 0.738, 22.454], [6.89, 10.236, 17.641], [4.385, 7.737, 23.852], [4.023, 2.629, 19.542], [5.496, 4.64, 18.966], [8.792, 9.715, 17.7], [2.916, 4.242, 22.456], [0.438, 5.988, 24.217], [2.933, 0.798, 19.684], [0.391, 0.744, 22.258], [4.386, 0.737, 23.851], [10.107, 8.289, 16.692], [3.164, 0.492, 17.619], [8.169, 0.736, 22.464], [1.649, 7.578, 16.93], [3.239, 2.489, 24.267], [3.239, 5.991, 24.272], [6.835, 3.79, 15.15], [9.728, 6.927, 13.74], [3.415, 7.29, 13.938], [9.641, 1.669, 14.084], [2.932, 6.078, 16.199], [8.944, 3.366, 16.129], [9.381, 3.17, 19.707], [2.006, 5.858, 20.738], [3.048, 8.336, 18.132], [4.831, 5.301, 14.351], [8.24, 8.834, 14.689], [-0.067, 9.687, 14.362], [5.048, -0.137, 12.062], [0.099, 5.669, 11.24], [5.644, 6.039, 16.66], [1.919, 8.761, 15.396], [0.259, 5.659, 13.037], [2.651, 4.843, 18.597], [8.2, 6.397, 15.886], [2.194, 4.605, 16.944], [4.985, 3.109, 18.124], [1.2, 3.151, 16.687]]}, "run_times": ["melt and quench of 2 cells with the learned potential PET-MAD, 64 runs (166 atoms): 2,563 to 6,130 s each on 4 vCPUs (AMD EPYC, Intel Xeon).", "r²SCAN relaxation, 128 runs (166 atoms): 280 to 3,673 s each on 16 vCPUs (AMD EPYC, Intel Xeon).", "HSE06 single point, 4 runs (166 atoms): 729 to 1,142 s each on 16 vCPUs (AMD EPYC)."]}